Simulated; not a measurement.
{"formula": "NaPN2", "space_group": "I-42d", "property": "second-order optical susceptibility", "method": {"name": "r²SCAN perturbation theory to third order, for the electrons at low frequency with the ions held", "program": "The DFT code, with our own scripts for the figures over directions", "known_error": "In our tests on 17 crystals with gaps over 1.5 eV in r²SCAN, a main entry was typically 15% from the one measured with infrared light and at worst 3 times it, in NaNO₂, and small entries were far rougher."}, "notes": ["The response has local fields but no excitons, and keeps r²SCAN's own gap, which is about 5.3 eV on its k-mesh, though a mesh can miss the band edges.", "d is half of χ⁽²⁾, in Voigt's notation with x, y and z along a, b and c. Symmetry, and Kleinman's at low frequency, gives the entries that aren't listed, and all change sign in the inverted crystal.", "A powder's d is Kurtz and Perry's root mean square over orientations, which ignores phase matching. The largest d is a size, without its sign.", "Miller's ratio is the powder's d over the cube of the mean linear susceptibility.", "The remaining notes are on the crystal's structure and ground state.", "The measured crystal that matches it was made under high pressure, and may be only metastable at normal pressure.", "The gap in r²SCAN is typically 20 to 30% too narrow, by our tests."], "structure": {"cell": {"a": 4.959, "c": 6.983}, "sites": [["Na", "4a", 0, 0, 0], ["P", "4b", 0, 0, 0.5], ["N", "8d", 0.3741, 0.25, 0.125]], "relaxed_in": "r²SCAN", "starting_structure": "a measured one from the Crystallography Open Database"}, "values": {"powder_d_pm_per_V": 3.27, "largest_d_with_pump_and_harmonic_polarised_alike_pm_per_V": 4.46, "light_polarised_for_that_d": "at θ = 55° from z and φ = 45° from x", "d_pm_per_V": {"d14": 3.87}, "refractive_indices_for_light_polarised": {"across c": 1.95, "along c": 1.935}, "miller_ratio_pm_per_V": 0.152}, "ground_state": {"method": "r²SCAN", "program": "dft", "energy_above_hull_meV_per_atom": 0, "magnetic_order": "none"}, "run_times": {"this_property": ["r²SCAN DFPT Raman tensors and χ⁽²⁾ with their ground state (8 atoms, 4×4×4 k-mesh, further k-points of its own for the field's response): 15 s on 16 vCPUs (AMD EPYC)."]}}